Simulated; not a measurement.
{"formula": "BaSrCuGe2Si", "space_group": "Fmmm", "property": "plasma frequency and Fermi velocity", "method": {"name": "r²SCAN", "program": "The DFT code and BoltzTraP2 26.3.1", "known_error": "In our tests on 28 metals, its plasma frequencies missed the measured ones by 13% in the median and were mostly too high, most of all in the magnets Fe and FeSn, at 1.7 and 2.6 times the measured."}, "notes": ["BoltzTraP2 interpolated the bands from 320 irreducible k-points. The sums over the Fermi surface are at 300 K, without spin–orbit coupling. The plasma frequency is Drude's, unscreened. All electrons are taken to have one mean free path λ, which isn't calculated. Correlations that make electrons heavier are left out."], "caution": "Some of these results are doubtful; see the notes after them.", "structure": {"cell": {"a": 8.395, "b": 9.667, "c": 14.715}, "sites": [["Ba", "8f", 0.25, 0.25, 0.25], ["Sr", "8h", 0, 0.2427, 0], ["Cu", "8i", 0, 0, 0.3288], ["Ge", "16n", 0.2444, 0, 0.4156], ["Si", "8i", 0, 0, 0.1659]], "relaxed_in": "r²SCAN", "starting_structure": "a calculated one from the Open Quantum Materials Database"}, "values": {"plasma_frequency_eV": 1.17, "rms_fermi_velocity_1e5_m_per_s": 2.99, "resistivity_times_mean_free_path_1e-16_ohm_m2": 115, "lowest_plasma_frequency_eV": 0.98, "highest_plasma_frequency_eV": 1.42, "resistivity_times_mean_free_path_along_best_axis_1e-16_ohm_m2": 83.5, "resistivity_times_mean_free_path_along_worst_axis_1e-16_ohm_m2": 149}, "ground_state": {"method": "r²SCAN", "program": "dft", "energy_above_hull_meV_per_atom": 31, "magnetic_order": "none"}, "notes_on_the_results": {"notes": ["The plasma frequency is 1.42 eV along a, 1.07 along c and 0.98 along b, with a root mean square of 1.17. On their own k-mesh, these sums have 0.15 states per eV and atom at the Fermi level.", "The resistivity times λ is 83.5 × 10⁻¹⁶ Ω m² along a, 133 along c and 149 along b, with a harmonic mean of 115.", "In this method it has few carriers, whose number rests on a slight overlap of the bands, so these figures are only rough."]}, "run_times": {"this_property": ["r²SCAN single point with band energies, 5 runs (12 atoms, 144 k-points): from 10 s (bands at 58 k-points) to 55 s (bands at 320 k-points) on 16 vCPUs, summing to 2.0 min.", "BoltzTraP2, band interpolation and Boltzmann transport, 3 runs (12 atoms, 6 bands): from 3 s (58 irreducible k-points) to 4 s (320 irreducible k-points) on 4 vCPUs (AMD EPYC), summing to 10 s.", "Together these used 32 vCPU-minutes."]}}